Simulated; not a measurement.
{"formula": "Ba2AgIrO6", "space_group": "Fm-3m", "property": "optical response and colour of a metal", "method": {"name": "r²SCAN", "program": "dft", "known_error": "In our tests on 21 metals, its reflectance near 633 nm missed the measured one by 4 percentage points in the median, but by 19 to 28 in copper, TiN and AuAl₂, and in an earlier test by 38 in VN."}, "notes": ["The spectrum is that of independent particles, without local fields or spin–orbit coupling. The free electrons' damping isn't calculated, but taken as 0.1 eV. The transitions between bands are smeared by 0.1 eV, and their lifetimes, which would smooth peaks and dips, are left out.", "A reflectance is a flat surface's at normal incidence, and the colour is that of its mirror reflection in daylight. They and ε are means over polarisations. The film is free-standing and has that mean ε, and the sunlight is AM1.5G. The sphere is far smaller than the wavelength, and a value for a range is a mean over photon energy.", "These are the figures of the magnetic order that is given, and can change much with that order. The plasma energy and colour can be far off if the moments are false.", "The lowest plasmon is taken as the first energy at which ε₁ rises through zero with an ε₂ under 2, or under 5 if that zero is sharp. The strongest peak of energy loss can lie far higher.", "The remaining notes are on the crystal's structure and ground state.", "Without a U, r²SCAN can turn an insulating oxide or halide with moments into a metal.", "The magnetic orders were compared without spin–orbit coupling, which is strong on Ir, and can change which is lowest.", "r²SCAN can give a metal moments that are too large, or that the real one lacks, and can choose the wrong order."], "caution": "The crystal's structure or ground state is in some doubt; see the notes after the results.", "structure": {"cell": {"a": 8.321}, "sites": [["Ag", "4a", 0, 0, 0], ["Ba", "8c", 0.25, 0.25, 0.25], ["Ir", "4b", 0.5, 0.5, 0.5], ["O", "24e", 0.2685, 0, 0]], "relaxed_in": "r²SCAN", "starting_structure": "a calculated one from the Alexandria database"}, "values": {"unscreened_plasma_energy_of_free_electrons_eV": 2.85, "lowest_plasmon_eV": 3.3, "interband_onset_eV": null, "width_of_clear_window_above_plasmon_eV": 0.0, "reflectance_percent": {"450 nm": 32, "550 nm": 27, "633 nm": 22, "650 nm": 21}, "permittivity_at_633_nm": {"ε1": 5.2, "ε2": 3.9}, "interband_ε2": {"0.5 eV": 14, "0.75 eV": 6.9, "1 eV": 3.5, "1.25 eV": 2.6, "1.5 eV": 1.8, "2 eV": 3.7, "3 eV": 6.3, "5 eV": 2.7}, "colour_CIELAB": {"L*": 58, "a*": -11, "b*": -12, "C*": 16}, "sunlight_absorbed_by_an_opaque_piece_percent": 68, "daylight_through_a_10_nm_film_percent": 60, "absorption_of_a_small_sphere_in_water_um2_per_um3": {"400 to 700 nm": 18, "700 to 1350 nm": 16}, "mean_interband_ε2_from_800_to_2500_nm": 4.9}, "ground_state": {"method": "r²SCAN", "program": "dft", "energy_above_hull_meV_per_atom": 40, "magnetic_order": "ferromagnetic", "kind_of_order_is_decided_in_this_method": false}, "notes_on_the_results": {"notes": ["The mean ε₁ first rises through zero at 1.31 eV, but with an ε₂ of 2.4 that is too damped to count as a plasmon. With such a loss a zero counts only if its width is under a fifth of its energy, and this one's width is 0.34 eV. The lowest zero that is sharp, or has little loss, is the plasmon at 3.30 eV.", "Up to 8 eV, the mean ε₂ of the transitions between bands has local peaks of 9.3 at 2.5 eV and 5.2 at 4.2 eV. It is already over 1 at 0.3 eV, the lowest energy that is looked at, so no onset is given. But it falls under 1 higher up. Counting only energies below 5 eV, it stays there longest from 3.48 eV, and that stretch ends at 3.79 eV. It is over 1 at the plasmon, so no clear window, in which it would stay under 1, opens there.", "Between 0.5 and 5 eV, a small sphere of it in water absorbs with its most prominent peak at 3.16 eV, where its cross-section for each volume is 64 μm² per μm³ and ε is −1.0 + 3.3i. The sphere's plasmon needs ε₁ near −3.5 and a small ε₂.", "The remaining notes are on the crystal's structure and ground state.", "The magnetic order is undecided, since the lowest states are too close to rank with confidence.", "Spin–orbit coupling takes the ground state's density of states at the Fermi level from 0.56 to 0.30 per eV per atom. So large a change may come from a sharp peak, and is then unreliable."]}, "run_times": {"this_property": ["r²SCAN single point with independent-particle optics (10 atoms, 864 k-points, 108 bands, k·p interpolation between the k-points, spin-polarised): 2.3 min on 4 vCPUs (Intel Xeon)."]}}